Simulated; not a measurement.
{"formula": "Bi2Cu2HfO4Se2", "space_group": "I4/mmm", "property": "effective masses", "method": {"name": "r²SCAN without spin–orbit coupling or phonons, as the bare bands' conductivity masses, averaged over each edge's carriers at 300 K", "program": "The DFT code and BoltzTraP2 26.3.1", "known_error": "Without spin–orbit coupling, masses in compounds of Tl, Pb, Bi, Po or At can be far off, and in our tests on two lead chalcogenides were about four times the measured ones or more."}, "notes": ["A carrier's mass is the harmonic mean over directions.", "The distance to the next band is the least at one k-point, among the states within 0.1 eV of the edge.", "Spin–orbit coupling on its heavy atoms can change the masses markedly.", "Coordinates of k are in the reciprocal axes of the conventional cell.", "The remaining notes are on the crystal's structure and ground state.", "r²SCAN binds monovalent Cu in oxides too weakly against divalent Cu and the metal, by about 0.1 eV for each Cu atom in our test against measurement. So it makes Cu₂O unstable against CuO and Cu, though the real one is stable.", "The ground state's two gaps alone don't show whether spin–orbit coupling has inverted the bands.", "r²SCAN puts Cu's and Ag's filled d levels too high, so such a compound's gap is typically 0.8 to 1.5 eV too narrow, and can close.", "With spin–orbit coupling a gap in r²SCAN is usually too narrow, unless the bands are inverted, so it needn't be nearer the real one than the gap without."], "structure": {"cell": {"a": 3.758, "c": 23.86}, "sites": [["Bi", "4e", 0, 0, 0.393], ["Cu", "4d", 0, 0.5, 0.25], ["Hf", "2a", 0, 0, 0], ["O", "8g", 0, 0.5, 0.0517], ["Se", "4e", 0, 0, 0.1813]], "relaxed_in": "r²SCAN", "starting_structure": "a calculated one from the Alexandria database"}, "values": {"electron_mass_mₑ": 0.23, "electron_masses_by_direction_mₑ": {"in the ab plane": 0.18, "along c": 0.5}, "electron_density_of_states_mass_mₑ": 0.25, "effective_density_of_conduction_states_at_300_K_per_cm3": 3.1e+18, "conduction_bottom_at": "Γ", "distance_to_the_next_conduction_band_eV": 0.82, "hole_mass_mₑ": 0.89, "hole_masses_by_direction_mₑ": {"in the ab plane": 0.85, "along c": 0.99}, "hole_density_of_states_mass_mₑ": 2.9, "effective_density_of_valence_states_at_300_K_per_cm3": 1.2e+20, "valence_top_at": "near k = (0.17, 0.16, 1)", "distance_to_the_next_valence_band_eV": 0.44}, "ground_state": {"method": "r²SCAN", "program": "dft", "energy_above_hull_meV_per_atom": 64, "magnetic_order": "none"}, "run_times": {"this_property": ["r²SCAN single point with band energies, 2 runs (11 atoms, 128 k-points): 13 s (bands at 1 k-point) and 20 s (bands at 45 k-points) on 4 vCPUs (Intel Xeon).", "r²SCAN single point with band energies, 5 runs (11 atoms, 128 k-points): from 15 s (bands at 252 k-points) to 24 s (bands at 320 k-points) on 16 vCPUs (Intel Xeon), summing to 1.7 min.", "BoltzTraP2, band interpolation and Boltzmann transport (11 atoms, 3 bands, 684 irreducible k-points): 19 s on 4 vCPUs (AMD EPYC).", "Together these used 30 vCPU-minutes."]}}